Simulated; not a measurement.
{"formula": "GdNbO4", "space_group": "C2/c", "property": "infrared spectrum", "method": {"name": "PBEsol, from the harmonic vibrations at Γ and the Born charges", "program": "dft", "known_error": "In our tests of r²SCAN on 200 measured infrared and Raman lines of 41 crystals, half of the frequencies were within 1.6% and nine in ten within 7%, soft ones worst, but no intensity was compared with a measurement; none of those tests was in PBEsol."}, "notes": ["By symmetry, the optical modes are 8Ag + 10Bg, seen in Raman spectra alone; and 7Au + 8Bu, seen in infrared spectra alone.", "The lines are at their harmonic, transverse frequencies. Stability away from Γ wasn't calculated. Only some are described one by one, mostly the strongest. Intensities are areas, averaged over directions and for a mole of the formula as it's written. A relative one has the largest as 100, and is null where symmetry forbids the line. Brackets give the direction of the field that is absorbed. Only the main shares of the kinetic energy are given. A line with no motion named may still stretch bonds.", "The remaining notes are on the crystal's structure and ground state.", "In a wide-gap oxide of Ti, V, Nb, Ta, Mo or W, the gap in r²SCAN is typically 0 to 15% below the measured edge of absorption, by our tests.", "r²SCAN can choose the wrong magnetic order, or give one to a crystal that really has none."], "caution": "Some of these results are doubtful; see the notes after them.", "structure": {"cell": {"a": 7.151, "b": 11.12, "c": 5.127, "beta": 131.62}, "sites": [["Gd", "4e", 0, 0.1286, 0.25], ["Nb", "4e", 0, 0.6072, 0.25], ["O", "8f", 0.1571, 0.2909, 0.6611], ["O", "8f", 0.2444, 0.4674, 0.1968]], "relaxed_in": "r²SCAN", "starting_structure": "a calculated one from the Materials Project"}, "values": {"infrared_active_lines": 15, "strongest_line_cm-1": 558, "its_intensity_km_per_mol": 1641, "total_intensity_km_per_mol": 6933, "highest_polar_longitudinal_frequency_cm-1": 818, "lines": [{"frequency_cm-1": 113, "symmetry": "Bg", "relative_intensity": null, "raman_active": true, "kinetic_energy": "Gd 83%"}, {"frequency_cm-1": 148, "symmetry": "Bu (⊥ b)", "relative_intensity": 41, "raman_active": false, "kinetic_energy": "O 82%"}, {"frequency_cm-1": 241, "symmetry": "Au (∥ b)", "relative_intensity": 24, "raman_active": false, "kinetic_energy": "O 90%", "motion": "bends NbO₄ groups"}, {"frequency_cm-1": 323, "symmetry": "Bu (⊥ b)", "relative_intensity": 21, "raman_active": false, "kinetic_energy": "O 95%", "motion": "turns NbO₄ groups"}, {"frequency_cm-1": 368, "symmetry": "Bu (⊥ b)", "relative_intensity": 19, "raman_active": false, "kinetic_energy": "O 94%", "motion": "turns NbO₄ groups"}, {"frequency_cm-1": 422, "symmetry": "Au (∥ b)", "relative_intensity": 29, "raman_active": false, "kinetic_energy": "O 91%", "motion": "bends NbO₄ groups"}, {"frequency_cm-1": 558, "symmetry": "Bu (⊥ b)", "relative_intensity": 100, "raman_active": false, "kinetic_energy": "O 75%, Nb 25%", "motion": "stretches Nb–O antisymmetrically"}, {"frequency_cm-1": 612, "symmetry": "Au (∥ b)", "relative_intensity": 51, "raman_active": false, "kinetic_energy": "O 91%", "motion": "stretches Nb–O antisymmetrically"}, {"frequency_cm-1": 642, "symmetry": "Bu (⊥ b)", "relative_intensity": 93, "raman_active": false, "kinetic_energy": "O 83%, Nb 17%", "motion": "stretches Nb–O antisymmetrically"}, {"frequency_cm-1": 791, "symmetry": "Ag", "relative_intensity": null, "raman_active": true, "kinetic_energy": "O 95%", "motion": "stretches Nb–O"}], "all_absorbing_lines_cm-1": [148, 152, 168, 180, 200, 241, 269, 323, 368, 422, 518, 558, 612, 642, 769], "their_relative_intensities": [41, 3, 18, 3, 6, 24, 3, 21, 19, 29, 5, 100, 51, 93, 8]}, "ground_state": {"method": "r²SCAN", "program": "dft", "energy_above_hull_meV_per_atom": 0, "magnetic_order": "antiferromagnetic"}, "notes_on_the_results": {"notes": ["Perturbation theory here doesn't take r²SCAN with spin, so the crystal was relaxed again in PBEsol. These results are for that crystal, and the structure that is given is the one from which it began. The new cell is 2.1% smaller, and its gap on the k-mesh is 3.44 eV.", "The second strongest line, at 642 cm⁻¹, is 93% as strong as the strongest, so a small error could make them change places.", "The Born charges, as means over directions and each element's atoms, are 4.44 for Gd, 5.62 for Nb and −2.51 for O."]}, "run_times": {"this_property": ["PBEsol single point (12 atoms, 60 k-points, spin-polarised): 20 s on 4 vCPUs (AMD EPYC).", "PBEsol single point (12 atoms, 288 k-points, spin-polarised): 23 s on 16 vCPUs (AMD EPYC).", "PBEsol relaxation (12 atoms, 60 k-points, spin-polarised, 11 steps): 2.6 min on 4 vCPUs (AMD EPYC).", "PBEsol single point with band energies, 3 runs (12 atoms, 288 k-points, spin-polarised): from 22 s (bands at 17 k-points) to 42 s (bands at 111 k-points) on 16 vCPUs (AMD EPYC), summing to 97 s.", "PBEsol DFPT Γ-point phonons, permittivity and Born charges with their ground state (12 atoms, 60 k-points, 72-point k-mesh for the field's response in a reduced basis, spin-polarised): 2.6 min on 16 vCPUs (AMD EPYC).", "Together these used 86 vCPU-minutes."]}}